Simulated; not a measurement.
{"formula": "MgUI6", "space_group": "C2/c", "property": "magnetic ground state among collinear orders", "method": {"name": "r²SCAN+rVV10", "program": "dft", "known_error": "On compounds of Ce, Yb and the actinides in our tests, it told rightly whether a magnet has a net moment or is an antiferromagnet in 29 of 41, and gave moments to 30 of 43 that have no magnetic order. Its competing phases and elements may have used any of our builds. Put on one zero, their energies agreed within 0.13 meV per atom in nine of ten, but about one magnetic run in fifty ended in another state."}, "notes": ["The moments are spins alone, and a site's is that within a sphere whose radius is about 0.4 of its atom's shortest bond.", "A label such as I1 counts that element's sites, in the structure's order.", "The values with spin–orbit coupling rest on a further run, with no atom moved and the spins started along c. All the others leave it out. A small change in an actinide's spin doesn't show that the coupling matters little.", "A partly filled 5f shell has several states in r²SCAN, and a calculation can end in one that is up to 0.1 eV per atom above the lowest, with another gap and another ranking of the magnetic orders.", "The moments on uranium are the spins alone, without the orbital moment, which opposes the spin and is usually as large or larger. The real moments on uranium, and their order, may be quite different, or they may vanish.", "r²SCAN puts the filled 5f levels of uranium too high and the empty ones too low, so the real gap may be much wider than r²SCAN's, as it was by 1.5 to 2 eV in our tests of three dioxides.", "With spin–orbit coupling a gap in r²SCAN+rVV10 is usually too narrow, so it needn't be nearer the real one than the gap without."], "caution": "Some of these results are doubtful; see the notes after them.", "structure": {"cell": {"a": 7.332, "b": 12.69, "c": 14.18, "beta": 99.94}, "sites": [["Mg", "4e", 0, 0.0834, 0.25], ["U", "4e", 0, 0.4164, 0.25], ["I", "8f", 0.1148, 0.2456, 0.1244], ["I", "8f", 0.1225, 0.0776, 0.6263], ["I", "8f", 0.1353, 0.4186, 0.626]], "relaxed_in": "r²SCAN+rVV10", "starting_structure": "a guess, made by putting other elements into another crystal's structure, and relaxing or resizing it with learned potentials"}, "values": {"magnetic_order": "ferromagnetic", "kind_of_order_is_decided_in_this_method": false, "net_moment_μB_per_formula_unit": 2.0, "magnetisation_T": 0.072, "site_moments_μB": {"U": 2.08, "I1": -0.03, "I2": -0.03, "I3": -0.03}, "with_spin_orbit": {"sizes_of_spin_moments_μB": {"U": 1.93}, "net_spin_moment_μB_per_formula_unit": 1.92}, "without_it_on_the_same_k_points": {"sizes_of_spin_moments_μB": {"U": 2.08}, "net_spin_moment_μB_per_formula_unit": 2.0}, "list_of_orders": [{"order": "spins opposed in 2/3 of the U–U pairs at 7.33 Å and all at 7.40 Å", "energy_meV_per_magnetic_atom": -0.1}, {"order": "spins opposed in 2/3 of the U–U pairs at 7.33 Å and half at 7.40 Å", "energy_meV_per_magnetic_atom": -0.1}, {"order": "spins opposed in 2/3 of the U–U pairs at 7.33 Å and none at 7.40 Å", "energy_meV_per_magnetic_atom": 0.0}, {"order": "parallel spins", "energy_meV_per_magnetic_atom": 0}]}, "ground_state": {"method": "r²SCAN+rVV10", "program": "dft", "energy_above_hull_meV_per_atom": 0}, "notes_on_the_results": {"notes": ["By their coarse meshes of k-points, the list's energies can be several meV off.", "The magnetic order is undecided, since the lowest states are too close to rank with confidence. One of them has opposed spins and no net moment, and the values are for another. The spins lie 7.3 Å or more apart and hardly couple, so they would be paramagnetic at all but the lowest temperatures.", "No state is clearly lower than this one, of those found from ten collinear starts. The list's distances and energies, per U, are from rougher runs with fewer k-points, on the structure relaxed from parallel spins. With the full k-points, and relaxed only where that promised a gain, the best other state lies 0.1 meV per U lower. That is so slight that parallel spins are shown by convention. In the rougher runs, an opposed order at −0.1 meV per U has a gap in r²SCAN+rVV10 that is 0.07 eV wider than parallel spins'. The list leaves out further states, from +0.1 up."]}}